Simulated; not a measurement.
{"formula": "C12H24CaCl2N6O7", "space_group": "C2", "property": "electric field gradients and quadrupole couplings", "method": {"name": "r²SCAN+rVV10", "program": "dft", "known_error": "In our tests on 74 crystals, 83 quadrupole couplings of various elements lay typically 10% from the measured ones, and within 25% four times in five, though small ones can be far off."}, "notes": ["The gradients are for atoms at rest. Vzz is the tensor's principal value of largest size. A coupling is the size of eQVzz/h, for the isotope's tabulated quadrupole moment Q (Stone, IAEA, INDC(NDS)-0833, 2021). A site's number counts its element's sites in the structure's order.", "Our tests had no ²H, and no ¹⁴N in a molecule. Where water or a CH₃, NH₃ or NH₄ group turns, a measured coupling is an average, and can be far smaller.", "The remaining notes are on the crystal's structure and ground state.", "The gap in r²SCAN+rVV10 is typically 20 to 30% too narrow, by our tests."], "caution": "Some of these results are doubtful; see the notes after them.", "structure": {"cell": {"a": 20.561, "b": 5.013, "c": 10.651, "beta": 115.81}, "sites": [["Ca", "2a", 0, 0.0121, 0], ["C", "4c", 0.0766, 0.517, 0.9199], ["C", "4c", 0.1001, 0.3854, 0.8168], ["C", "4c", 0.1806, 0.3201, 0.8939], ["C", "4c", 0.2122, 0.1959, 0.8061], ["C", "4c", 0.2255, 0.9084, 0.6684], ["C", "4c", 0.2278, 0.7715, 0.21], ["O", "2b", 0, 0.9851, 0.5], ["O", "4c", 0.064, 0.763, 0.9063], ["O", "4c", 0.0743, 0.3689, 0.0126], ["O", "4c", 0.0872, 0.9511, 0.2351], ["N", "4c", 0.0858, 0.5665, 0.6979], ["N", "4c", 0.1836, 0.9678, 0.7298], ["N", "4c", 0.2205, 0.5866, 0.2977], ["H", "4c", 0.0324, 0.1024, 0.4816], ["H", "4c", 0.0339, 0.6364, 0.6564], ["H", "4c", 0.0692, 0.2021, 0.7764], ["H", "4c", 0.0779, 0.8033, 0.2846], ["H", "4c", 0.0941, 0.1069, 0.2951], ["H", "4c", 0.0928, 0.4735, 0.6183], ["H", "4c", 0.1208, 0.7352, 0.7238], ["H", "4c", 0.1793, 0.5769, 0.3261], ["H", "4c", 0.1856, 0.1873, 0.9791], ["H", "4c", 0.1898, 0.9322, 0.1671], ["H", "4c", 0.2101, 0.5024, 0.9412], ["H", "4c", 0.2182, 0.7405, 0.6002], ["Cl", "4c", 0.0919, 0.4408, 0.4113]], "relaxed_in": "r²SCAN+rVV10", "starting_structure": "a measured one from the Crystallography Open Database"}, "values": {"sites": {"Ca": {"Vzz_1e21_V_per_m2": -1.61, "asymmetry": 0.18, "isotope": "43Ca", "quadrupole_coupling_size_MHz": 1.59, "highest_NQR_line_MHz": 0.339}, "C1": {"Vzz_1e21_V_per_m2": 3.79, "asymmetry": 0.19}, "C2": {"Vzz_1e21_V_per_m2": 3.44, "asymmetry": 0.22}, "C3": {"Vzz_1e21_V_per_m2": 1.03, "asymmetry": 0.84}, "C4": {"Vzz_1e21_V_per_m2": -1.5, "asymmetry": 0.05}, "C5": {"Vzz_1e21_V_per_m2": -1.99, "asymmetry": 0.06}, "C6": {"Vzz_1e21_V_per_m2": -2.35, "asymmetry": 0.51}, "O1": {"Vzz_1e21_V_per_m2": -15.3, "asymmetry": 0.8, "isotope": "17O", "quadrupole_coupling_size_MHz": 9.47, "highest_NQR_line_MHz": 2.59}, "O2": {"Vzz_1e21_V_per_m2": -12.7, "asymmetry": 0.5, "isotope": "17O", "quadrupole_coupling_size_MHz": 7.87, "highest_NQR_line_MHz": 2.26}, "O3": {"Vzz_1e21_V_per_m2": -13.1, "asymmetry": 0.53, "isotope": "17O", "quadrupole_coupling_size_MHz": 8.08, "highest_NQR_line_MHz": 2.31}, "O4": {"Vzz_1e21_V_per_m2": -13.8, "asymmetry": 0.81, "isotope": "17O", "quadrupole_coupling_size_MHz": 8.52, "highest_NQR_line_MHz": 2.32}, "N1": {"Vzz_1e21_V_per_m2": -2.35, "asymmetry": 1.0, "isotope": "14N", "quadrupole_coupling_size_MHz": 1.16, "highest_NQR_line_MHz": 1.16}, "N2": {"Vzz_1e21_V_per_m2": -6.66, "asymmetry": 0.25, "isotope": "14N", "quadrupole_coupling_size_MHz": 3.29, "highest_NQR_line_MHz": 2.68}, "N3": {"Vzz_1e21_V_per_m2": -4.2, "asymmetry": 0.24, "isotope": "14N", "quadrupole_coupling_size_MHz": 2.08, "highest_NQR_line_MHz": 1.68}, "H1": {"Vzz_1e21_V_per_m2": 4.01, "asymmetry": 0.12, "isotope": "2H", "quadrupole_coupling_size_MHz": 0.277, "highest_NQR_line_MHz": 0.216}, "H2": {"Vzz_1e21_V_per_m2": 3.16, "asymmetry": 0.04, "isotope": "2H", "quadrupole_coupling_size_MHz": 0.218, "highest_NQR_line_MHz": 0.166}, "H3": {"Vzz_1e21_V_per_m2": 2.62, "asymmetry": 0.06, "isotope": "2H", "quadrupole_coupling_size_MHz": 0.181, "highest_NQR_line_MHz": 0.139}, "H4": {"Vzz_1e21_V_per_m2": 3.76, "asymmetry": 0.11, "isotope": "2H", "quadrupole_coupling_size_MHz": 0.26, "highest_NQR_line_MHz": 0.202}, "H5": {"Vzz_1e21_V_per_m2": 3.56, "asymmetry": 0.12, "isotope": "2H", "quadrupole_coupling_size_MHz": 0.246, "highest_NQR_line_MHz": 0.192}, "H6": {"Vzz_1e21_V_per_m2": 2.88, "asymmetry": 0.02, "isotope": "2H", "quadrupole_coupling_size_MHz": 0.199, "highest_NQR_line_MHz": 0.15}, "H7": {"Vzz_1e21_V_per_m2": 1.78, "asymmetry": 0.03, "isotope": "2H", "quadrupole_coupling_size_MHz": 0.123, "highest_NQR_line_MHz": 0.094}, "H8": {"Vzz_1e21_V_per_m2": 3.37, "asymmetry": 0.13, "isotope": "2H", "quadrupole_coupling_size_MHz": 0.233, "highest_NQR_line_MHz": 0.182}, "H9": {"Vzz_1e21_V_per_m2": 2.73, "asymmetry": 0.04, "isotope": "2H", "quadrupole_coupling_size_MHz": 0.189, "highest_NQR_line_MHz": 0.143}, "H10": {"Vzz_1e21_V_per_m2": 2.95, "asymmetry": 0.09, "isotope": "2H", "quadrupole_coupling_size_MHz": 0.204, "highest_NQR_line_MHz": 0.158}, "H11": {"Vzz_1e21_V_per_m2": 2.75, "asymmetry": 0.05, "isotope": "2H", "quadrupole_coupling_size_MHz": 0.19, "highest_NQR_line_MHz": 0.145}, "H12": {"Vzz_1e21_V_per_m2": 2.89, "asymmetry": 0.1, "isotope": "2H", "quadrupole_coupling_size_MHz": 0.2, "highest_NQR_line_MHz": 0.155}, "Cl": {"Vzz_1e21_V_per_m2": -2.37, "asymmetry": 0.9, "Vzz_axis": "at 71° to the line to its nearest atom, an H", "isotope": "35Cl", "quadrupole_coupling_size_MHz": 4.69, "highest_NQR_line_MHz": 2.64}}}, "ground_state": {"method": "r²SCAN+rVV10", "program": "dft", "energy_above_hull_meV_per_atom": 126, "magnetic_order": "none"}, "notes_on_the_results": {"notes": ["By Löwdin's projections, Cl's p orbital along the axis of Vzz holds 1.93 electrons, and the two across it 1.86 each on average. These counts move charge from anions to cations, so they compare only between sites with like neighbours, and to about 0.03 electron. In our tests an imbalance of under 0.2 electron followed the gradient poorly.", "Where the asymmetry is near 1, Vzz's sign and axis say little."]}, "run_times": {"this_property": ["r²SCAN+rVV10 single point with electric field gradients (52 atoms, 80 k-points): 31 s on 16 vCPUs (AMD EPYC).", "r²SCAN+rVV10 single point (52 atoms, 80 k-points): 88 s on 16 vCPUs (Intel Xeon).", "Together these used 32 vCPU-minutes."]}}